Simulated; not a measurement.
{"material": "amorphous SiO₂/largely crystalline HfO₂ with an oxide layer of 75% Mg and 25% W", "family": "dipole layers between amorphous silica and largely crystalline hafnia", "design": {"dopant": "Mg", "codopant": "W", "share": 25}, "added_cations_1e14_per_cm2": {"Mg": 5.44, "W": 1.81}, "method": "Learned potentials made this structure. NEP89 quenched the two films, and PET-MAD relaxed them, and then, with every mass set to 25 u, melted the middle of the stack at 5000 K, held it at 3200 K for 4.5 ps, cooled it to 1400 K in 9 ps and then to 100 K, and relaxed it. r²SCAN at 500 eV (PAW, Γ point, dipole correction) then relaxed it for up to 12 steps, towards 0.12 eV/Å. Atoms tagged 0 stayed where the potentials put them, and those tagged 2 moved as one body. The undoped stacks' and crystalline oxides' values were calculated beforehand in the DFT code, with the same PAW files. A threshold shift is the vacuum step of a blank, which is the same stack with a layer of HfO₂, less this stack's.", "check_against_measurements": "This method missed its check: for six elements, differences between mean shifts were 0.32 V off, where 0.25 was allowed and predicting no change gives 0.44. That supports a large change's direction, and not its size. The other quantities are unchecked. No measured shift was compared for W.", "limits": "There is no silicon channel, gate metal or fixed charge, and the layer was put at the interface by hand. The potentials have no explicit long-range electrostatics. PET-MAD's energies favour large dipoles more than r²SCAN's do, so it probably exaggerates differences between layers. The slab's free faces can set its gap. The melt's height is fixed by an assumed volume for each oxide, which the added thickness mostly repeats.", "note": "This is one small glass. Its step scatters from glass to glass by 0.6 to 1.2 V, depending on the layer, so only the mean of many is a prediction. A state's shares are as the DFT code divides it among the atoms, and another division would give other shares.", "zero_of_the_shifts": "The blank only adds HfO₂ to HfO₂, which should shift nothing, yet its vacuum step lies 0.26 ± 0.05 V from that of the stack with no layer, for an unknown cause. So the zero of these shifts is unsure by about that much, and those from the blank were mostly more negative than the measured ones. This layer's mean shift is negative from the blank and positive from the stack with no layer, so the calculation doesn't show which way it moves a threshold.", "threshold_shift_of_all_cells_V": {"mean": -0.252, "standard_error": 0.067, "cells": 127, "mean_from_the_stack_with_no_layer": 0.016}, "r2SCAN": {"vacuum_step_hafnia_less_silica_eV": -2.033, "slab_gap_eV": 2.786, "highest_filled_state_shares": {"O": 0.94, "Si": 0.03, "Hf": 0.0, "Mg": 0.02, "W": 0.0}, "lowest_empty_state_shares": {"O": 0.41, "Si": 0.01, "Hf": 0.06, "Mg": 0.0, "W": 0.52}, "threshold_shift_V": 1.486, "largest_force_left_eV_per_angstrom": 0.117, "dopants": {"Mg": {"effective_coordination_number": 4.02, "oxygen_bond_angstrom": 2.0, "share_of_its_oxygens_on_Si": 0.48, "share_of_its_oxygens_on_Hf": 0.43}, "W": {"effective_coordination_number": 4.39, "oxygen_bond_angstrom": 1.828, "share_of_its_oxygens_on_Si": 0.22, "share_of_its_oxygens_on_Hf": 0.44}}, "Si_O_Si_bridges": 41, "oxygens_on_one_Si": 15, "O_O_bonds": 0}, "structure_from_the_learned_potentials": {"cell_angstrom": [10.5, 10.5, 29.0], "elements": "O O Si Si O O O O O Si O O O Si Si Si O O Si O Si O O Si O Si O Si O O O O O O O Si Si O Si O Si Si Si O O O Si Si O Si O O O O Si O O Si O O O O O O Si O O O O O Si O Hf O O O O Hf Hf Hf O O O O O Hf O Hf O Hf O O O O Hf Hf O O Hf O O O Hf Hf Hf O O O O Hf O O Hf O O Hf Hf O O O O O O O O Hf O Hf O O O O Hf O O O Hf Hf O Hf O O Hf O O Mg Mg O Mg O Mg O O Mg O O Mg W O O O O W O", "tags": "01011100010100111110101100111011011000000010000101000001101110110101001122121222111121212111222212121112122211222112112212211112111212212221121211111111111111111111", "positions_angstrom": [[4.548, 9.423, 6.327], [9.834, 3.406, 9.419], [1.286, 8.733, 8.936], [0.356, 2.199, 9.905], [3.627, 0.1, 15.276], [3.287, 1.053, 10.411], [8.358, 1.677, 8.497], [8.595, 7.397, 7.79], [8.01, 4.345, 7.602], [4.181, 5.306, 9.962], [7.079, 8.586, 5.837], [10.3, 0.937, 10.762], [4.397, 6.359, 8.714], [4.321, 5.8, 7.217], [6.133, 4.444, 14.583], [3.932, 10.064, 13.796], [9.24, 9.016, 9.97], [8.05, 4.557, 11.789], [9.117, 5.654, 11.475], [0.946, 1.65, 8.479], [9.369, 7.572, 9.221], [2.76, 8.645, 8.248], [5.867, 1.288, 9.7], [4.805, 2.209, 12.986], [8.089, 6.135, 5.611], [7.242, 4.876, 6.258], [7.818, 0.317, 11.277], [4.438, 2.164, 9.827], [4.345, 9.236, 10.961], [6.336, 0.711, 5.355], [5.01, 5.822, 11.256], [2.619, 5.204, 10.374], [6.229, 2.314, 7.394], [6.514, 8.326, 12.471], [4.781, 2.603, 11.448], [0.662, 1.818, 6.868], [0.393, 9.435, 6.261], [3.767, 2.085, 8.329], [6.037, 2.273, 5.797], [2.039, 2.406, 6.292], [8.977, 3.139, 8.066], [6.831, 1.205, 8.395], [3.005, 10.113, 10.997], [0.237, 0.528, 5.962], [6.647, 10.227, 7.774], [4.456, 2.57, 5.656], [3.451, 2.866, 6.912], [9.246, 10.198, 11.127], [1.895, 8.942, 5.819], [1.578, 4.503, 11.418], [9.952, 2.892, 6.783], [6.951, 3.549, 5.285], [3.434, 4.455, 7.194], [9.718, 8.455, 5.668], [8.378, 7.651, 6.203], [5.885, 3.422, 13.317], [1.387, 2.963, 10.907], [3.227, 8.516, 6.674], [0.168, 5.239, 11.364], [2.125, 4.602, 12.941], [2.654, 10.268, 12.7], [3.613, 6.975, 6.347], [7.063, 3.462, 15.428], [4.887, 3.881, 9.58], [6.135, 9.835, 6.277], [8.692, 6.441, 10.125], [0.512, 7.299, 9.112], [5.146, 0.573, 13.134], [0.296, 9.447, 7.874], [5.799, 5.492, 6.651], [7.391, 3.156, 16.963], [1.674, 9.402, 10.379], [1.438, 0.23, 22.185], [5.273, 8.984, 21.706], [9.303, 0.473, 19.262], [0.07, 0.234, 23.658], [1.528, 7.216, 20.093], [9.275, 1.98, 23.285], [1.438, 7.23, 22.184], [9.275, 8.978, 23.288], [2.532, 8.086, 17.026], [6.349, 3.776, 20.074], [8.937, 6.961, 19.347], [6.297, 7.02, 20.044], [5.318, 7.233, 23.664], [9.028, 9.086, 18.631], [8.13, 0.23, 23.714], [7.568, 5.367, 19.41], [2.55, 1.98, 21.901], [0.066, 5.784, 19.58], [2.6, 2.883, 16.347], [6.322, 2.197, 17.714], [0.071, 7.233, 23.658], [8.13, 3.73, 23.712], [4.022, 8.978, 23.289], [6.687, 7.23, 22.19], [8.783, 2.283, 16.778], [0.023, 5.486, 21.701], [3.232, 0.92, 17.034], [7.798, 1.98, 21.902], [9.852, 9.575, 12.534], [3.603, 2.283, 18.685], [5.432, 2.058, 19.493], [1.438, 3.73, 22.184], [6.346, 7.787, 14.366], [8.129, 7.229, 23.715], [5.318, 0.232, 23.663], [7.799, 5.481, 21.901], [1.475, 0.208, 19.988], [2.245, 3.886, 18.124], [7.801, 8.979, 21.902], [5.319, 3.732, 23.664], [4.022, 5.479, 23.29], [5.439, 7.498, 16.165], [4.693, 4.748, 15.278], [4.023, 1.979, 23.291], [3.887, 6.656, 16.927], [6.238, 0.298, 20.061], [0.024, 8.984, 21.702], [5.272, 5.485, 21.707], [3.819, 5.131, 18.369], [0.07, 3.731, 23.656], [2.878, 3.731, 23.712], [7.401, 4.637, 17.614], [0.92, 5.402, 17.855], [0.234, 1.715, 19.695], [3.954, 7.692, 19.063], [6.687, 0.229, 22.191], [0.527, 2.451, 17.849], [9.19, 4.312, 19.689], [9.268, 6.866, 12.647], [2.878, 0.23, 23.713], [2.124, 8.812, 18.858], [0.023, 1.985, 21.699], [2.551, 8.98, 21.898], [0.281, 8.32, 18.084], [9.274, 5.48, 23.286], [6.686, 3.73, 22.19], [5.272, 1.985, 21.706], [2.856, 4.146, 14.724], [4.025, 10.144, 18.405], [2.877, 7.23, 23.711], [5.569, 8.963, 19.377], [2.55, 5.48, 21.9], [4.375, 8.521, 13.781], [6.231, 4.217, 11.433], [0.91, 7.03, 16.503], [0.214, 1.257, 14.922], [4.842, 7.623, 11.848], [1.414, 0.232, 17.208], [6.152, 10.056, 11.52], [8.14, 8.664, 14.736], [9.912, 6.686, 15.261], [4.351, 6.034, 20.046], [0.685, 8.79, 14.537], [7.124, 8.905, 18.217], [0.798, 10.456, 13.467], [9.658, 7.95, 14.052], [9.34, 10.111, 16.775], [6.691, 5.864, 14.097], [1.364, 3.714, 20.002], [2.414, 5.799, 15.788], [10.24, 1.126, 16.606], [3.523, 2.435, 13.867]]}, "structure_after_r2SCAN": {"cell_angstrom": [10.5, 10.5, 29.0], "elements": "O O Si Si O O O O O Si O O O Si Si Si O O Si O Si O O Si O Si O Si O O O O O O O Si Si O Si O Si Si Si O O O Si Si O Si O O O O Si O O Si O O O O O O Si O O O O O Si O Hf O O O O Hf Hf Hf O O O O O Hf O Hf O Hf O O O O Hf Hf O O Hf O O O Hf Hf Hf O O O O Hf O O Hf O O Hf Hf O O O O O O O O Hf O Hf O O O O Hf O O O Hf Hf O Hf O O Hf O O Mg Mg O Mg O Mg O O Mg O O Mg W O O O O W O", "tags": "01011100010100111110101100111011011000000010000101000001101110110101001122121222111121212111222212121112122211222112112212211112111212212221121211111111111111111111", "positions_angstrom": [[4.548, 9.423, 6.327], [9.828, 3.401, 9.424], [1.286, 8.733, 8.936], [0.342, 2.186, 9.903], [3.609, 0.129, 15.286], [3.288, 1.03, 10.404], [8.358, 1.677, 8.497], [8.595, 7.397, 7.79], [8.01, 4.345, 7.602], [4.175, 5.291, 9.951], [7.079, 8.586, 5.837], [10.284, 0.92, 10.754], [4.397, 6.359, 8.714], [4.321, 5.8, 7.217], [6.124, 4.425, 14.564], [3.914, 10.073, 13.807], [9.226, 9.004, 9.967], [8.038, 4.561, 11.793], [9.116, 5.649, 11.474], [0.946, 1.65, 8.479], [9.37, 7.561, 9.217], [2.76, 8.645, 8.248], [5.869, 1.297, 9.705], [4.794, 2.207, 12.993], [8.089, 6.135, 5.611], [7.242, 4.876, 6.258], [7.796, 0.302, 11.275], [4.432, 2.156, 9.826], [4.328, 9.212, 10.986], [6.336, 0.711, 5.355], [4.98, 5.794, 11.265], [2.606, 5.165, 10.337], [6.229, 2.314, 7.394], [6.49, 8.296, 12.489], [4.731, 2.608, 11.459], [0.662, 1.818, 6.868], [0.393, 9.435, 6.261], [3.767, 2.085, 8.329], [6.037, 2.273, 5.797], [2.039, 2.406, 6.292], [8.977, 3.139, 8.066], [6.831, 1.205, 8.395], [2.997, 10.101, 11.001], [0.237, 0.528, 5.962], [6.647, 10.227, 7.774], [4.456, 2.57, 5.656], [3.451, 2.866, 6.912], [9.225, 10.184, 11.117], [1.895, 8.942, 5.819], [1.576, 4.482, 11.402], [9.952, 2.892, 6.783], [6.951, 3.549, 5.285], [3.434, 4.455, 7.194], [9.718, 8.455, 5.668], [8.378, 7.651, 6.203], [5.93, 3.369, 13.316], [1.375, 2.936, 10.917], [3.227, 8.516, 6.674], [0.166, 5.22, 11.387], [2.152, 4.599, 12.915], [2.641, 10.269, 12.708], [3.613, 6.975, 6.347], [7.044, 3.499, 15.478], [4.904, 3.873, 9.583], [6.135, 9.835, 6.277], [8.703, 6.42, 10.115], [0.512, 7.299, 9.112], [5.129, 0.568, 13.14], [0.296, 9.447, 7.874], [5.799, 5.492, 6.651], [7.44, 3.251, 17.003], [1.662, 9.394, 10.387], [1.345, 0.382, 22.232], [5.18, 9.136, 21.753], [9.199, 0.528, 19.338], [-0.023, 0.386, 23.705], [1.421, 7.36, 20.128], [9.182, 2.131, 23.333], [1.345, 7.382, 22.231], [9.182, 9.13, 23.335], [2.476, 8.138, 17.046], [6.269, 3.948, 20.12], [8.911, 7.051, 19.365], [6.24, 7.147, 20.083], [5.225, 7.385, 23.711], [8.958, 9.184, 18.619], [8.037, 0.381, 23.761], [7.547, 5.486, 19.441], [2.457, 2.132, 21.949], [0.05, 5.868, 19.613], [2.537, 2.929, 16.363], [6.399, 2.309, 17.813], [-0.022, 7.385, 23.706], [8.037, 3.882, 23.76], [3.93, 9.13, 23.336], [6.594, 7.382, 22.238], [8.841, 2.404, 16.803], [-0.07, 5.638, 21.748], [3.199, 0.994, 17.018], [7.705, 2.132, 21.949], [9.827, 9.567, 12.531], [3.608, 2.37, 18.669], [5.409, 2.204, 19.525], [1.345, 3.882, 22.232], [6.334, 7.777, 14.378], [8.036, 7.381, 23.762], [5.226, 0.384, 23.71], [7.706, 5.633, 21.948], [1.357, 0.378, 20.035], [2.21, 3.949, 18.146], [7.708, 9.131, 21.949], [5.226, 3.884, 23.712], [3.929, 5.631, 23.338], [5.405, 7.497, 16.178], [4.67, 4.706, 15.223], [3.93, 2.131, 23.338], [3.832, 6.725, 16.955], [6.133, 0.426, 20.109], [-0.069, 9.136, 21.749], [5.179, 5.637, 21.754], [3.783, 5.204, 18.395], [-0.023, 3.883, 23.704], [2.785, 3.883, 23.76], [7.457, 4.739, 17.644], [0.887, 5.479, 17.878], [0.074, 1.846, 19.745], [3.879, 7.788, 19.109], [6.594, 0.381, 22.238], [0.542, 2.475, 17.909], [9.136, 4.399, 19.77], [9.259, 6.877, 12.626], [2.785, 0.382, 23.76], [2.048, 8.923, 18.84], [-0.07, 2.137, 21.747], [2.458, 9.132, 21.945], [0.215, 8.416, 18.067], [9.181, 5.632, 23.334], [6.594, 3.882, 22.238], [5.179, 2.137, 21.754], [2.829, 4.16, 14.719], [3.923, 10.213, 18.419], [2.784, 7.382, 23.759], [5.481, 9.084, 19.416], [2.457, 5.632, 21.947], [4.358, 8.529, 13.815], [6.223, 4.196, 11.41], [0.876, 7.065, 16.503], [0.213, 1.324, 14.91], [4.815, 7.593, 11.864], [1.387, 0.269, 17.2], [6.138, 10.026, 11.52], [8.126, 8.644, 14.757], [9.928, 6.686, 15.223], [4.356, 6.136, 20.045], [0.657, 8.836, 14.539], [7.041, 9.019, 18.262], [0.766, 10.488, 13.453], [9.65, 7.969, 14.032], [9.296, 10.214, 16.775], [6.672, 5.855, 14.098], [1.313, 3.861, 20.033], [2.415, 5.822, 15.806], [10.254, 1.193, 16.601], [3.534, 2.448, 13.904]]}, "run_times": ["melt and quench of 2 cells with the learned potential PET-MAD, 64 runs (164 atoms): 1,999 to 5,488 s each on 4 vCPUs (AMD EPYC, Intel Xeon).", "r²SCAN relaxation, 128 runs (164 atoms): 104 to 896 s each on 16 vCPUs (AMD EPYC, Intel Xeon).", "HSE06 single point, 4 runs (164 atoms): 408 to 715 s each on 16 vCPUs (AMD EPYC, Intel Xeon)."]}